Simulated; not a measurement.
{"formula": "Cs2SeCl2F4", "space_group": "I4/mmm", "property": "refractive index and optical absorption", "method": {"name": "r²SCAN+rVV10 by independent particles, moved to HSE06's gap, without excitons, local fields, phonons or spin–orbit coupling", "program": "dft", "known_error": "In our tests on 54 crystals with direct gaps over 1.2 eV, it missed the refractive index measured below the gap by 3% on average, while Abbe numbers were about a quarter too high, and absorption near the edge was often only half the measured."}, "notes": ["The onsets share the error of HSE06's gap. In our tests on 150 semiconductors to which it gave 1 to 4 eV, HSE06 missed the measured gap by 0.3 eV on average, and was up to about 1 eV too narrow in ionic ones.", "Coordinates of k are in the reciprocal axes of the conventional cell.", "The remaining notes are on the crystal's structure and ground state.", "The gap of a halide in r²SCAN+rVV10 is typically 25 to 35% too narrow, by our tests."], "structure": {"cell": {"a": 6.972, "c": 8.303}, "sites": [["Cs", "4d", 0, 0.5, 0.25], ["Se", "2a", 0, 0, 0], ["Cl", "4e", 0, 0, 0.2942], ["F", "8h", 0.1964, 0.1964, 0]], "relaxed_in": "r²SCAN+rVV10", "starting_structure": "a calculated one from the Alexandria database"}, "values": {"refractive_index_at_long_wavelengths": 1.86, "electronic_permittivity": 3.5, "refractive_index_at_589_nm": 1.95, "refractive_index_at_589_nm_by_polarisation": {"across c": 1.73, "along c": 2.38}, "birefringence_at_long_wavelengths": 0.458, "birefringence_at_589_nm": 0.649, "abbe_number": 11, "onset_of_direct_absorption_at_1_per_μm_eV": 3.48, "onset_above_band_gap_eV": 0.01, "onset_of_direct_absorption_at_10_per_μm_eV": 3.48, "direct_absorption_at_589_nm_per_μm": 0, "efficiency_of_an_ideal_solar_cell_0.5_μm_thick_by_direct_absorption_percent": 1.4}, "ground_state": {"method": "r²SCAN+rVV10", "program": "dft", "energy_above_hull_meV_per_atom": 36, "magnetic_order": "none"}, "notes_on_the_results": {"notes": ["Every transition is moved up by 0.67 eV, which makes the least direct gap 3.48 eV, as in HSE06. That is also its band gap.", "The transition across r²SCAN+rVV10's least direct gap, at the zone-boundary point k = (0.5, 0, 0.5), is allowed: its Kane energy 2|p|²/m is 3.66 eV, as a mean over polarisations (0.06 across c and 11 along c).", "The polarisations' onsets lie close together: their spread, from where one reaches 1 per μm to where all do, is 0.01 eV.", "Up to 10 eV, the mean ε₂, smoothed by 0.1 eV, has 5 peaks, of which the lowest in energy and the most prominent are 7.1 at 3.6 eV, 2.3 at 6.1 eV, 2.8 at 8.0 eV and 4.5 at 9.4 eV.", "The mean indices, the absorption, its onsets and the efficiency are from n and k averaged over the three principal polarisations, whose permittivities are the eigenvalues of the complex tensor. The electronic permittivity is the mean of those eigenvalues in the static limit, and so needn't be the mean index squared.", "At photon energies where a polarisation has a negative ε₁ and an ε₂ under 0.05, it reflects light and hardly absorbs it, so its k counts as zero in the absorption, the onsets and the efficiency."]}, "run_times": {"this_property": ["HSE06 single point with band energies (9 atoms, 75 k-points, bands at 4 k-points): 22 s on 16 vCPUs (Intel Xeon).", "r²SCAN+rVV10 single point with independent-particle optics (9 atoms, 5×5×5 k-mesh, 77 bands, k·p interpolation between the k-points): 33 s on 4 vCPUs (Intel Xeon).", "r²SCAN+rVV10 single point with independent-particle optics (9 atoms, 5×5×5 k-mesh, 1 k-point for the optics, 18 empty bands): 20 s on 4 vCPUs (Intel Xeon).", "Together these used 9.4 vCPU-minutes."]}}